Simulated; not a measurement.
{"formula": "Mg17RhZn11", "space_group": "Cm", "property": "orbital make-up of the electronic states", "method": {"name": "r²SCAN, with Löwdin's projections of the states", "program": "our DFT code", "known_error": "In our tests on 61 crystals, our DFT code and VASP agreed within 0.05 eV on a centre and 1 point on a share nine times in ten, but another choice of orbitals often changes a share by 10 to 60% of itself, and typically moves a centre by 0.1 eV, or by 0.3 for an early metal's d and 0.7 for a metal's p."}, "notes": ["Our DFT code projects the states on free atoms' orbitals, made orthogonal by Löwdin's method, and our own script averages over energy, so counts and shares are approximate.", "A shell's centre is the mean energy of the middle 80% of its filled states, over all its element's atoms, and its marks are the means around their 10% and 90% points. Its count includes its share of the bonds, so a formally empty shell has one too.", "In our tests against measurement (in arXiv:1505.05245 and arXiv:2007.11150), r²SCAN put the d states of Zn and Cd 1.6 to 3.2 eV too high.", "Energies are from the Fermi level, and states are counted down to −12 eV, or −17 for Zn 3d. A shell may have gaps between its marks, so its centre is a mean and needn't be a level. Weight in a distant band can pull a mark far out, and the centre too.", "Densities of states are of both spins, and are converged to about 5%, except beside narrow peaks and in dips. Those at the Fermi level are averaged over about 0.1 eV, so beside a steep edge they take in its tail."], "caution": "Some of these results are doubtful; see the notes after them.", "values": {"filled_shells": {"Rh 4d": {"electrons_per_atom": 9.0, "centre_eV": -2.32, "lower_mark_eV": -3.6, "upper_mark_eV": -1.2}, "Zn 3d": {"electrons_per_atom": 10.0, "centre_eV": -7.64, "lower_mark_eV": -8.0, "upper_mark_eV": -7.3}}, "states_at_the_fermi_level_per_eV_per_atom": 0.28, "mean_states_per_eV_per_atom_in_ranges_from_the_fermi_level": {"−1.5 to 0 eV": 0.33, "−0.3 to 0 eV": 0.3, "0 to 0.3 eV": 0.31, "0 to 1.5 eV": 0.33}, "shares_at_the_fermi_level_percent": {"Rh 4d": 5, "Zn 3d": 1, "the rest": 95}, "states_at_the_fermi_level_per_eV_per_atom_of_its_element": {"Rh 4d": 0.38, "Zn 3d": 0.005}}, "structure": {"cell": {"a": 10.133, "b": 14.35, "c": 8.742, "beta": 124.97}, "sites": [["Mg", "2a", 0, 0, 0], ["Mg", "2a", -0.0074, 0, 0.3724], ["Mg", "2a", 0.3219, 0, 0.0669], ["Mg", "2a", 0.3355, 0, 0.7233], ["Mg", "2a", 0.7271, 0, 0.4251], ["Mg", "4b", 0.0041, 0.3338, 0.7219], ["Mg", "4b", 0.124, 0.1994, 0.0334], ["Mg", "4b", 0.2835, 0.362, 0.7149], ["Mg", "4b", 0.319, 0.2999, 0.4058], ["Mg", "4b", 0.3675, 0.3476, 0.1008], ["Mg", "4b", 0.4879, 0.1622, 0.309], ["Rh", "2a", 0.6871, 0, 0.8917], ["Zn", "2a", 0.5164, 0, 0.5373], ["Zn", "4b", 0.0958, 0.4083, 0.077], ["Zn", "4b", 0.0548, 0.0899, 0.7156], ["Zn", "4b", 0.1508, 0.1817, 0.5309], ["Zn", "4b", 0.2395, 0.0924, 0.3488], ["Zn", "4b", 0.3284, 0.1837, 0.9011]], "relaxed_in": "r²SCAN", "starting_structure": "a calculated one from the Alexandria database"}, "ground_state": {"method": "r²SCAN", "program": "our DFT code", "energy_above_hull_meV_per_atom": 29, "magnetic_order": "none"}, "notes_on_the_results": {"notes": ["Within 1.5 eV of the Fermi level the density of states, per eV and atom and averaged over about 0.1 eV, is highest (0.41) at the lower end of that range. Within 1.5 eV of the Fermi level it is lowest (0.25) at −0.40 eV.", "The rest of the states lies in shells that aren't named, such as most elements' outer s, or in no orbital, as between the atoms. At the Fermi level it is so large that the named shells are a poor description. Most metals' empty p shells aren't projected on, so their neighbours' counts and shares take in part of that weight.", "The remaining notes are on the crystal's structure and ground state.", "The crystal's relaxation moved far from the starting structure."]}, "run_times": {"this_property": ["Our DFT code, r²SCAN single point with density of states (29 atoms, 5×5×5 k-mesh, 9×9×9 k-mesh for the density of states): 5.3 min on 16 vCPUs (Intel Xeon)."]}}